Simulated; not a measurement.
{"formula": "Pd5Sb", "space_group": "C2/m", "property": "Mössbauer parameters", "of": {"nucleus": "121Sb"}, "method": {"name": "r²SCAN", "program": "dft", "known_error": "In our tests its isomer shifts missed 16 measured ones by 0.5 mm/s on average, and its quadrupole couplings missed 83 measured ones of various elements, three of them Sb's, by 10% in the median."}, "notes": ["The parameters are for atoms at rest. Velocities are for the γ ray of 37.13 keV. The coupling is eQVzz, for the ground level's tabulated quadrupole moment Q of −543 mb (Stone, IAEA, INDC(NDS)-0833, 2021).", "The isomer shift is against InSb, from the density at the nucleus by a straight line that is fitted to the measured shifts of 16 sites. In our tests that line put InSb itself at +0.47 mm/s, and not at zero. How well it ranks similar crystals hasn't been tested.", "Spin–orbit coupling is left out, which can move the gradients at and beside Sb. In our tests it moved some heavy elements' by next to nothing, and Bi's in Bi₂Se₃ by over half."], "caution": "The crystal's structure or ground state is in some doubt; see the notes after the results.", "values": {"sites": {"Sb": {"isomer_shift_mm_per_s": 1.49, "quadrupole_coupling_mm_per_s": 1.77, "Vzz_1e21_V_per_m2": -4.04, "asymmetry": 0.26, "Vzz_axis": "towards a neighbouring Pd"}}}, "structure": {"cell": {"a": 8.695, "b": 4.061, "c": 5.588, "beta": 107.38}, "sites": [["Pd", "2a", 0, 0, 0], ["Pd", "4i", 0.3328, 0, 0.6681], ["Pd", "4i", 0.334, 0, 0.1657], ["Sb", "2c", 0, 0, 0.5]], "relaxed_in": "r²SCAN", "starting_structure": "a calculated one from the Alexandria database"}, "ground_state": {"method": "r²SCAN", "program": "dft", "energy_above_hull_meV_per_atom": 11, "magnetic_order": "none"}, "notes_on_the_results": {"notes": ["By Löwdin's projections, Sb's valence shell holds 1.55 s and 3.14 p electrons, of which the p orbital along the axis of Vzz holds 1.08 electrons, and the two across it 1.03 each on average. These counts move charge from anions to cations, so they compare only between sites with like neighbours, and to about 0.03 electron. In our tests an imbalance of under 0.2 electron followed the gradient poorly. In a few test crystals an s electron was worth about −19 mm/s of shift, and a p electron +1.", "The remaining notes are on the crystal's structure and ground state.", "The crystal lies 11 meV per atom above another structure of this formula, one built by analogy with a form of Pd₅As, in space group C2/m too but with its atoms arranged differently."]}, "run_times": {"this_property": ["r²SCAN single point with electric field gradients, 2 runs (6 atoms): 16 s (2,160 k-points) and 35 s (4,320 k-points) on 16 vCPUs (AMD EPYC).", "r²SCAN single point (6 atoms, 972 k-points): 41 s on 4 vCPUs (AMD EPYC).", "Together these used 16 vCPU-minutes."]}}